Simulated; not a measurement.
{"formula": "LiAg2AsSe4", "space_group": "I-4", "property": "orbital make-up of the electronic states", "method": {"name": "r²SCAN+rVV10, with Löwdin's projections of the states", "program": "our DFT code", "known_error": "In our tests on 61 crystals, our DFT code and VASP agreed within 0.05 eV on a centre and 1 point on a share nine times in ten, but another choice of orbitals often changes a share by 10 to 60% of itself, and typically moves a centre by 0.1 eV, or by 0.3 for an early metal's d and 0.7 for a metal's p."}, "notes": ["Our DFT code projects the states on free atoms' orbitals, made orthogonal by Löwdin's method, and our own script averages over energy, so counts and shares are approximate.", "A shell's centre is the mean energy of the middle 80% of its filled states, over all its element's atoms, and its marks are the means around their 10% and 90% points. Its count includes its share of the bonds, so a formally empty shell has one too.", "Energies are from the valence-band top, and states are counted down to −12 eV, or −17 for As 4s, As 4p and Se 4p. A shell may have gaps between its marks, so its centre is a mean and needn't be a level. Weight in a distant band can pull a mark far out, and the centre too.", "The shares of the highest filled and the lowest empty state are means over any states that are degenerate with them. Those within 0.3 eV can differ, since a flatter band nearby can outweigh that state.", "The rest of the states lies in shells that aren't named, such as most elements' outer s, or in no orbital, as between the atoms. Most metals' empty p shells aren't projected on, so their neighbours' counts and shares take in part of that weight.", "These states are calculated without spin–orbit coupling, which would split Se 4p.", "The remaining notes are on the crystal's structure and ground state.", "r²SCAN+rVV10 puts Cu's and Ag's filled d levels too high, so such a compound's gap is typically 0.6 to 1.1 eV too narrow, and can close."], "structure": {"cell": {"a": 5.928, "c": 11.226}, "sites": [["Li", "2a", 0, 0, 0], ["Ag", "2b", 0, 0, 0.5], ["Ag", "2c", 0, 0.5, 0.25], ["As", "2d", 0, 0.5, 0.75], ["Se", "8g", 0.2193, 0.2647, 0.8725]], "relaxed_in": "r²SCAN+rVV10", "starting_structure": "a calculated one from the Alexandria database"}, "values": {"filled_shells": {"Ag 4d": {"electrons_per_atom": 9.8, "centre_eV": -3.3, "lower_mark_eV": -4.3, "upper_mark_eV": -1.5}, "As 4s": {"electrons_per_atom": 1.5, "centre_eV": -12.58, "lower_mark_eV": -15.2, "upper_mark_eV": -8.7}, "As 4p": {"electrons_per_atom": 2.8, "centre_eV": null, "lower_mark_eV": null, "upper_mark_eV": -2.7}, "Se 4p": {"electrons_per_atom": 4.7, "centre_eV": -2.63, "lower_mark_eV": -5.3, "upper_mark_eV": -0.5}}, "shares_within_0.3_eV_of_the_valence_band_top_percent": {"Se 4p": 74, "Ag 4d": 22, "As 4p": 1, "the rest": 3}, "shares_within_0.3_eV_of_the_conduction_band_bottom_percent": {"Se 4p": 65, "As 4s": 20, "Ag 4d": 4, "the rest": 10}, "shares_of_the_highest_filled_state_percent": {"Se 4p": 75, "Ag 4d": 23, "the rest": 2}, "shares_of_the_lowest_empty_state_percent": {"Se 4p": 43, "As 4s": 15, "Ag 4d": 4, "the rest": 38}}, "ground_state": {"method": "r²SCAN+rVV10", "program": "our DFT code", "energy_above_hull_meV_per_atom": 53, "magnetic_order": "none"}, "notes_on_the_results": {"notes": ["Part of As 4p lies far down, among the s bands, which pull its lower mark down to −13.1 eV, and can pull its centre too, which comes out at −6.05 eV, so neither is given as a value."]}, "run_times": {"this_property": ["Our DFT code, r²SCAN+rVV10 single point with density of states (8 atoms, 6×6×6 k-mesh, 11×11×11 k-mesh for the density of states): 57 s on 16 vCPUs (Intel Xeon)."]}}